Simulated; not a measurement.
{"what": "the S 2p, Zn 2p, Ga 2p and O 1s XPS lines at a defect", "defect": "a vacancy of O", "passivant": "S", "place": "2.4 Å into the amorphous InGaZnO₄ from interface 1, amorphous InGaZnO₄ under amorphous Al₂O₃", "stack": "amorphous Al₂O₃ on amorphous InGaZnO₄", "series": ["XPS lines: S at the O vacancy of amorphous InGaZnO₄ in a stack of amorphous Al₂O₃ on amorphous InGaZnO₄, by its depth at interface 1, amorphous InGaZnO₄ under amorphous Al₂O₃"], "model": "The clean cell has 270 atoms and is 11.0 × 11.0 Å in the plane. It repeats 14 Å of amorphous InGaZnO₄ and 11 Å of amorphous Al₂O₃, with no vacuum. The periodic stack has 14 Å of amorphous InGaZnO₄ and 11 Å of amorphous Al₂O₃, with two abrupt interfaces and no hydrogen. Both glasses were melted and quenched together, with walls to keep their cations from mixing, on the learned potential NEP89, and then annealed on the learned potential PET-MAD, while a restraint kept the layers from polarising along the normal. This one was chosen from 8 that r²SCAN relaxed, by their energies, gaps, built-in fields and odd coordinations. r²SCAN aged it by keeping whichever of 630 local disturbances lowered it, and relaxed its atoms and its period at a fixed area. The disorder of so small a cell leaves a built-in field of about 0.4 V/nm in the amorphous InGaZnO₄, in r²SCAN. It is one model of many possible local structures.", "method": "XPS binding energies by ΔSCF in VASP 6.6.1, with plane waves to 420 eV and PAW potentials, in the screened hybrid HSE06, the meta-GGA r²SCAN and the GGA PBEsol, each self-consistent. A binding energy is the total energy with one core electron taken from one atom, less the ground state's, with the atoms held. The valence electrons relax about the hole. The hole is spherical and has no spin, and the other core electrons are frozen, so there are no multiplets, spin–orbit splittings, satellites or widths. The structures were relaxed beforehand in our DFT code's HSE06. The runs have the one k-point (¼, ¼, ¼). The electron leaves the cell, and the hole's periodic images are removed by this study's own solution of Komsa and Pasquarello's model, with the layers' calculated optical permittivities. That leaves a lone hole at its nearest interface, with the thick layer on each side going on for ever, and with any layer of under 8.5 Å between them as it is. No layer has free carriers. The defect has the lowest form that a search found near its site, from starts that were built by rule or proposed by learned potentials. It's named as it was built, and its bonds show what it became. Only a few of the added and near atoms have a hole. Most near ones were picked for a bond to an added atom or for the largest change of their potential in our DFT code, so they aren't typical. Each charge has the spin that a search for lower electronic states found in our DFT code, and keeps it with the hole. Of the charges that stayed at the defect, those given are up to three that HSE06 has lowest as the Fermi level crosses the upper half of the gap of amorphous InGaZnO₄, with the one at its top, and the neutral one of a bare O vacancy. None under −4 was tried, and those over +4 only for some impurities and added protons. The defect's own images are removed by that model too, with static permittivities, and its cell is lined up with the clean stack at the far atoms. The PAW files are Al_GW, Ga_d, In_d, O, S_GW and Zn. VASP's warning from BRMIX comes once, as a charged cell's run starts from neutral atoms' densities, and is harmless there. Where mixing didn't settle, a run went on by direct minimisation, and any error from FEXCP is that first try's.", "known_errors": "Against measurements, this study's HSE06 values (r²SCAN's at metals) were off on average by 0.32 eV (28.4%) in 55 shifts of atoms at interfaces or defects (with the right sign in 50 of the 51 of 0.3 eV or more), 0.33 eV (12.1%) in 16 shifts between layers (with the right sign in 16 of the 16 of 0.3 eV or more) and 0.42 eV (42% of a typical shift of 1 eV) in 38 lines counted from another element's or from a metal's Fermi level. Our marks are 25% with nine right signs in ten for each of the first two groups, and 0.5 eV for the third. By those, the first misses. Without GeO₂'s values, whose miss led us to change Ge's PAW file, the first group was 0.29 eV (26.6%) off, and the first misses. 49 more measured values have no calculated one. A measured peak's assignment to a bonding is itself often inferred, and some were measured on another shell, as Ga's and Ge's 3d. Of the shifts in the first two groups, Ga's 6 were 0.39 eV (55%) off, too small; O's 12 were 0.50 eV (32.1%) off. As a test of the frozen core, HSE06's shifts between gas molecules were set against all-electron ΔSCF in PySCF: S 2p was, on average over 2 shifts, 0.52 eV (7%) too large; Zn 2p was, on average over 2 shifts, 0.07 eV (5%) too small; Ga 2p was, on average over 2 shifts, 0.08 eV (5%) too large; O 1s was, on average over 15 shifts, 0.02 eV (1%) off. In r²SCAN, a cell of twice the area moved six shifts in three clean stacks by up to 0.04 eV (4% of a shift of 1 eV), and a 4 × 4 mesh of k-points by up to 0.01. A shift between two layers includes this model's interface dipole. Its error can only be judged from the band offsets, which have the functional's own error too. In our DFT code's HSE06 its barrier for holes from amorphous InGaZnO₄ into amorphous Al₂O₃, as a mean over its interfaces, is 1.21 eV (127%) under one laboratory's measurement, and has the opposite sign, so which side's band edge is the higher is probably wrong here. Over this study's defects the size checks average 0.02, 0.03 and 0.07 eV at charges 0, ±1 and ±2 (about 9, 3 and 6% of the initial-state changes), though far-reaching forms have none. At ±3 and ±4, where few have one, the correction for the defect's images averages 0.4 eV (25%). No higher charge has one, so those are the least sure. ", "notes": ["With the defect in charge +6, the passivant has left the vacancy's neighbours, and bonds only to O81, O253 and O129; the vacancy has moved or spread from the site that is named; S271 lies 2.0 Å from the site of O74, on which it was put; 49 bonds beyond the defect's own atoms have formed or broken, so the changes include a rearrangement of the stack. ", "A hole and its periodic images can pull an empty level under the filled ones, and the lowest state then has electrons in that level, which sudden photoemission need not put there. Where that happened or was likely, or the run didn't settle, the value is instead that of the state which direct minimisation reaches from the ground state's orbitals, with no empty bands, of which VASP warns. That is so in PBEsol for S271 in charge +6."], "conventions": "A shift is positive where the binding energy is higher, and counts from a layer's mean line in the clean stack: Zn 2p, Ga 2p and O 1s from that of the amorphous InGaZnO₄ and O 1s from that of the amorphous Al₂O₃. A mean line is that of the layer's regular inner atoms, with their mean initial state and the mean screening of up to three of them. A shift's initial-state part is that of the core's Kohn–Sham level in the ground state, and its final-state part is the rest, which comes from how the hole is screened. Where both layers have an element, each atom's shift counts from the layer in which it lies. No shift between the two layers is given, since this model's interface dipole is probably far from a real stack's. Each binding energy is calculated as a difference from the same line in a gas, and put on an absolute scale by the measured S 2p₃/₂ at 170.2 eV in H₂S (as given in Jolly, Lawrence Berkeley Laboratory report LBL-2565, 1974), Zn 2p₃/₂ at 1029.1 eV in Zn (as given in J. Chem. Phys., 68, 696, 1978) and O 1s at 539.9 eV in H₂O (as given in Huang, J. Chem. Theory Comput., 20, 7990, 2024). A shift uses no measured value. The valence edge of amorphous InGaZnO₄ is its bulk's, at the layer's middle in the clean stack, in each functional's own bands, and a crystal's includes spin–orbit coupling. Its distance from this cell's last filled level is our DFT code's, with r²SCAN's for PBEsol. A measurement from the Fermi level is higher by that level's height over the edge. An IAO charge is an atom's charge in our DFT code's intrinsic atomic orbitals, in HSE06, without the hole. Atoms keep their numbers in the clean stack. A depth counts from the plane that divides two layers, which an interface's own atoms can lie on either side of. Interface 1 is amorphous InGaZnO₄ under amorphous Al₂O₃. Interface 2 is amorphous InGaZnO₄ over amorphous Al₂O₃. Added atoms follow the last. A change is an atom's binding energy with the defect, less its own in the clean stack. Places in Å count from the defect's centre, with z across the layers. In the model of the images the defect is three Gaussian charges of either sign, at that centre and 4 Å above and below it, which add up to its own and are fitted to the far atoms' levels.", "mean_lines_of_the_clean_stack": [{"line": "Ga 2p", "layer": "amorphous InGaZnO₄", "inner_atoms": 11, "of_which_a_hole_counts_in_the_mean": 3, "shift_eV": "the zero", "Ga 2p binding energy from the valence edge of amorphous InGaZnO₄, less that of gaseous GaCl₃ from the vacuum, eV": {"HSE06": -11.14, "r²SCAN": -10.37, "PBEsol": -10.1}, "standard_deviation_of_their_initial_state_shifts_in_PBEsol_eV": 0.19, "slope_of_the_layer's_initial_state_shifts_along_z_in_PBEsol_eV_per_nm": -0.08, "part of the line that is screening by the other layers, in the continuum model, eV": 0.04}, {"line": "Zn 2p", "layer": "amorphous InGaZnO₄", "inner_atoms": 12, "of_which_a_hole_counts_in_the_mean": 3, "shift_eV": "the zero", "Zn 2p₃/₂ binding energy from the valence edge of amorphous InGaZnO₄, eV": {"HSE06": 1019.09, "r²SCAN": 1019.77, "PBEsol": 1019.91}, "standard_deviation_of_their_initial_state_shifts_in_PBEsol_eV": 0.21, "slope_of_the_layer's_initial_state_shifts_along_z_in_PBEsol_eV_per_nm": -0.08, "part of the line that is screening by the other layers, in the continuum model, eV": 0.03}, {"line": "O 1s", "layer": "amorphous InGaZnO₄", "inner_atoms": 45, "of_which_a_hole_counts_in_the_mean": 3, "shift_eV": "the zero", "O 1s binding energy from the valence edge of amorphous InGaZnO₄, eV": {"HSE06": 527.74, "r²SCAN": 528.57, "PBEsol": 528.93}, "standard_deviation_of_their_initial_state_shifts_in_PBEsol_eV": 0.34, "slope_of_the_layer's_initial_state_shifts_along_z_in_PBEsol_eV_per_nm": -0.08, "part of the line that is screening by the other layers, in the continuum model, eV": 0.02}, {"line": "O 1s", "layer": "amorphous Al₂O₃", "inner_atoms": 40, "of_which_a_hole_counts_in_the_mean": 3, "shift_eV": "the zero", "standard_deviation_of_their_initial_state_shifts_in_PBEsol_eV": 0.42, "slope_of_the_layer's_initial_state_shifts_along_z_in_PBEsol_eV_per_nm": 0.22, "part of the line that is screening by the other layers, in the continuum model, eV": -0.05}], "the_same_atoms_in_the_clean_stack": [{"atom": "Zn44", "place": "1.8 Å into the amorphous InGaZnO₄ from interface 1", "bonds_angstrom": {"O193": 1.911, "O74": 1.959, "O264": 2.085, "O138": 2.104}, "iao_charge": 1.52, "Zn 2p shift, eV": {"HSE06": 0.26, "r²SCAN": 0.27, "PBEsol": 0.25}, "parts_of_PBEsol's_shift_eV": {"initial_state": 0.1, "final_state": 0.15}}, {"atom": "Ga12", "place": "0.9 Å into the amorphous InGaZnO₄ from interface 1", "bonds_angstrom": {"O74": 1.863, "O83": 1.894, "O119": 1.935, "O259": 1.961, "O268": 2.02}, "iao_charge": 1.11, "Ga 2p shift, eV": {"HSE06": -0.21, "r²SCAN": -0.21, "PBEsol": -0.18}, "parts_of_PBEsol's_shift_eV": {"initial_state": -0.38, "final_state": 0.2}}, {"atom": "O129", "place": "5.1 Å into the amorphous InGaZnO₄ from interface 1", "bonds_angstrom": {"Ga13": 1.969, "Ga10": 2.024, "Zn53": 2.065, "Zn60": 2.098}, "iao_charge": -1.01, "O 1s shift, eV": {"HSE06": 0.07, "r²SCAN": 0.08, "PBEsol": 0.08}, "parts_of_PBEsol's_shift_eV": {"initial_state": 0.0, "final_state": 0.08}}], "with_the_defect": [{"charge": "+6", "net_spin_moment_mu_B": 0, "Fermi levels at which our DFT code's HSE06 has it lowest of the charges that stayed at the defect, in eV over the valence edge of amorphous InGaZnO₄ where that layer comes nearest, in a gap of 2.62 eV": [0.0], "place": "3.0 Å into the amorphous InGaZnO₄ from interface 1", "new_bonds_angstrom": {"Ga1–O91": 1.96, "Ga1–O265": 1.96, "Ga3–O132": 1.96, "Ga6–O75": 1.83, "Ga12–O81": 2.16, "Ga18–O103": 1.94, "In24–O224": 2.17, "In25–O204": 2.31, "In33–O242": 2.24, "In38–O266": 2.11, "In39–O117": 2.13, "In40–O268": 2.48, "Zn41–O78": 2.04, "Zn42–O195": 2.05, "Zn43–O85": 2.1, "Zn47–O240": 2.03, "Zn53–O68": 1.95, "Zn53–O140": 2.01, "Zn58–O257": 2.02, "Zn60–O64": 2.01, "Zn60–O126": 2.0, "O81–S271": 1.48, "O129–S271": 1.61, "Al146–O213": 2.19, "O253–S271": 1.51}, "broken_bonds_angstrom": {"Ga1–O81": 4.39, "Ga6–O85": 2.96, "Ga10–O81": 3.29, "Ga13–O129": 3.49, "Ga18–O253": 2.88, "In25–O117": 2.79, "In30–O242": 3.14, "In33–O75": 3.52, "In35–O91": 3.84, "In38–O132": 3.08, "In38–O138": 3.44, "In39–O72": 3.19, "In40–O103": 3.26, "Zn41–O81": 4.13, "Zn41–O132": 2.68, "Zn43–O104": 2.44, "Zn47–O266": 4.34, "Zn50–O75": 2.89, "Zn53–O81": 3.49, "Zn53–O253": 3.45, "Zn58–O243": 3.63, "Zn60–O68": 3.64, "Zn60–O129": 3.78, "Zn60–O140": 3.96, "O82–Al171": 2.6, "Al172–O240": 2.45, "Al180–O268": 3.29}, "atoms_with_a_hole": [{"atom": "S271", "which": "added", "place": "3.0 Å into the amorphous InGaZnO₄ from interface 1", "bonds_angstrom": {"O81": 1.485, "O253": 1.511, "O129": 1.611}, "bond_angles_degrees": [102, 104, 111], "iao_charge": 1.7, "S 2p₃/₂ binding energy from the valence edge of amorphous InGaZnO₄, eV": {"HSE06": 166.66, "r²SCAN": 167.17, "PBEsol": 166.99}}, {"atom": "Zn44", "which": "2.9 Å from the defect's centre", "place": "1.5 Å into the amorphous InGaZnO₄ from interface 1", "bonds_angstrom": {"O193": 1.848, "O138": 1.864, "O264": 2.0}, "bond_angles_degrees": [88, 100, 161], "iao_charge": 1.5, "Zn 2p shift, eV": {"HSE06": 1.65, "r²SCAN": 1.6, "PBEsol": 1.53}, "parts_of_PBEsol's_shift_eV": {"initial_state": 1.67, "final_state": -0.14}, "change_eV": {"HSE06": 1.38, "r²SCAN": 1.33, "PBEsol": 1.28}, "parts_of_PBEsol's_change_eV": {"initial_state": 1.57, "final_state": -0.29}}, {"atom": "Ga12", "which": "3.0 Å from the defect's centre", "place": "1.1 Å into the amorphous InGaZnO₄ from interface 1", "bonds_angstrom": {"O119": 1.869, "O268": 1.876, "O83": 1.944, "O259": 1.984, "O81": 2.165}, "iao_charge": 1.11, "Ga 2p shift, eV": {"HSE06": 1.34, "r²SCAN": 1.31, "PBEsol": 1.26}, "parts_of_PBEsol's_shift_eV": {"initial_state": 1.12, "final_state": 0.14}, "change_eV": {"HSE06": 1.56, "r²SCAN": 1.51, "PBEsol": 1.45}, "parts_of_PBEsol's_change_eV": {"initial_state": 1.5, "final_state": -0.05}}, {"atom": "O129", "which": "bonded to the added S", "place": "4.6 Å into the amorphous InGaZnO₄ from interface 1", "bonds_angstrom": {"S271": 1.611, "Ga10": 1.896, "Zn53": 2.089}, "bond_angles_degrees": [101, 123, 125], "iao_charge": -0.84, "O 1s shift, eV": {"HSE06": 3.83, "r²SCAN": 3.72, "PBEsol": 3.49}, "parts_of_PBEsol's_shift_eV": {"initial_state": 3.13, "final_state": 0.36}, "change_eV": {"HSE06": 3.75, "r²SCAN": 3.64, "PBEsol": 3.41}, "parts_of_PBEsol's_change_eV": {"initial_state": 3.12, "final_state": 0.29}}], "near_atoms_angstrom": {"S271": [0.0, 0.0, 0.0], "O81": [-0.99, -1.1, 0.09], "O253": [-0.64, 1.33, 0.34], "O129": [0.28, 0.16, -1.58], "Ga10": [1.69, -1.09, -1.82], "O83": [-1.1, -0.32, 2.57], "Ga8": [-1.96, 1.14, 1.76], "Zn44": [2.39, -0.59, 1.55], "Ga12": [-0.76, -2.13, 1.97], "O193": [2.6, 1.21, 1.17], "O218": [-2.57, 1.05, -1.72], "Zn53": [-1.22, 0.57, -2.97], "O132": [1.11, -2.77, -1.46], "O85": [1.79, 2.74, -1.12], "Zn43": [3.35, 1.45, -0.58], "O138": [2.44, -2.45, 1.38], "O104": [3.42, -0.89, -1.28]}, "PBEsol's initial-state changes of the near atoms' lines, with no hole, eV": {"O81 1s": 1.68, "O253 1s": 2.46, "O129 1s": 3.12, "Ga10 2p": 1.57, "O83 1s": 1.39, "Ga8 2p": 1.83, "Zn44 2p": 1.57, "Ga12 2p": 1.5, "O193 1s": 1.14, "O218 1s": 0.85, "Zn53 2p": 1.6, "O132 1s": 1.44, "O85 1s": 1.04, "Zn43 2p": 1.07, "O138 1s": 0.73, "O104 1s": 1.32}}, {"charge": "0", "net_spin_moment_mu_B": 0, "Fermi levels at which our DFT code's HSE06 has it lowest of the charges that stayed at the defect, in eV over the valence edge of amorphous InGaZnO₄ where that layer comes nearest, in a gap of 2.62 eV": [1.76, 2.62], "place": "2.6 Å into the amorphous InGaZnO₄ from interface 1", "new_bonds_angstrom": {"Ga3–S271": 2.49, "Ga10–S271": 2.59, "Ga12–S271": 2.24, "Zn44–S271": 2.27, "O82–Al176": 2.14}, "broken_bonds_angstrom": {"O82–Al149": 2.61}, "atoms_with_a_hole": [{"atom": "S271", "which": "added", "place": "2.6 Å into the amorphous InGaZnO₄ from interface 1", "bonds_angstrom": {"Ga12": 2.236, "Zn44": 2.267, "Ga3": 2.491, "Ga10": 2.586}, "iao_charge": -0.53, "S 2p₃/₂ binding energy from the valence edge of amorphous InGaZnO₄, eV": {"HSE06": 159.25, "r²SCAN": 160.02, "PBEsol": 160.38}}, {"atom": "Zn44", "which": "bonded to the added S", "place": "1.7 Å into the amorphous InGaZnO₄ from interface 1", "bonds_angstrom": {"O193": 1.912, "O264": 1.984, "O138": 2.111, "S271": 2.267}, "iao_charge": 1.48, "Zn 2p shift, eV": {"HSE06": 0.29, "r²SCAN": 0.32, "PBEsol": 0.31}, "parts_of_PBEsol's_shift_eV": {"initial_state": 0.48, "final_state": -0.17}, "change_eV": {"HSE06": 0.03, "r²SCAN": 0.05, "PBEsol": 0.06}, "parts_of_PBEsol's_change_eV": {"initial_state": 0.38, "final_state": -0.32}}, {"atom": "Ga12", "which": "bonded to the added S", "place": "0.7 Å into the amorphous InGaZnO₄ from interface 1", "bonds_angstrom": {"O119": 1.893, "O83": 1.903, "O259": 1.922, "O268": 2.012, "S271": 2.236}, "iao_charge": 0.96, "Ga 2p shift, eV": {"HSE06": -0.17, "r²SCAN": -0.16, "PBEsol": -0.15}, "parts_of_PBEsol's_shift_eV": {"initial_state": -0.02, "final_state": -0.13}, "change_eV": {"HSE06": 0.04, "r²SCAN": 0.05, "PBEsol": 0.04}, "parts_of_PBEsol's_change_eV": {"initial_state": 0.36, "final_state": -0.32}}, {"atom": "O129", "which": "3.5 Å from the defect's centre", "place": "5.1 Å into the amorphous InGaZnO₄ from interface 1", "bonds_angstrom": {"Ga13": 1.96, "Ga10": 2.013, "Zn53": 2.091, "Zn60": 2.093}, "iao_charge": -1.01, "O 1s shift, eV": {"HSE06": -0.01, "r²SCAN": 0.0, "PBEsol": 0.01}, "parts_of_PBEsol's_shift_eV": {"initial_state": -0.05, "final_state": 0.06}, "change_eV": {"HSE06": -0.09, "r²SCAN": -0.08, "PBEsol": -0.07}, "parts_of_PBEsol's_change_eV": {"initial_state": -0.06, "final_state": -0.01}}], "near_atoms_angstrom": {"S271": [0.0, 0.0, 0.0], "Ga12": [-1.06, -0.53, 1.89], "Zn44": [1.93, 0.71, 0.96], "Ga3": [1.03, -2.23, 0.41], "Ga10": [0.66, 0.58, -2.43], "Zn53": [-1.56, 1.8, -1.43], "O81": [-1.31, 0.14, -2.45], "O268": [0.05, -2.2, 1.94], "O138": [2.66, -1.2, 0.45], "O253": [-1.11, 2.82, 0.14], "Zn41": [-0.98, -2.03, -2.06], "O132": [0.96, -1.33, -2.63], "O104": [2.53, 0.69, -1.87], "O83": [-1.78, 1.14, 2.46], "O103": [-0.01, -3.23, -0.85], "O193": [2.14, 2.59, 0.68], "O129": [0.11, 2.51, -2.48]}, "PBEsol's initial-state changes of the near atoms' lines, with no hole, eV": {"Ga12 2p": 0.36, "Zn44 2p": 0.38, "Ga3 2p": 0.23, "Ga10 2p": -0.03, "Zn53 2p": -0.06, "O81 1s": -0.39, "O268 1s": 0.21, "O138 1s": -0.03, "O253 1s": -0.11, "Zn41 2p": -0.01, "O132 1s": -0.03, "O104 1s": -0.02, "O83 1s": 0.02, "O103 1s": 0.02, "O193 1s": -0.07, "O129 1s": -0.06}}], "agreement_of_the_functionals_on_the_changes": {"margin": 0.1, "all methods": {"on_each_atom's_sign": {"agree": 3, "disagree": 0, "too_close_to_tell": 3}, "on_each_pair's_order": {"agree": 14, "disagree": 0, "too_close_to_tell": 1}}, "r²SCAN against HSE06": {"on_each_atom's_sign": {"agree": 3, "disagree": 0, "too_close_to_tell": 3}, "on_each_pair's_order": {"agree": 14, "disagree": 0, "too_close_to_tell": 1}, "mean_difference": -0.0283, "mean_absolute_difference_as_percent_of_the_mean_size": 3.6, "mean_absolute_difference_in_changes_between_atoms_as_percent_of_their_mean_size": 3.5}, "PBEsol against HSE06": {"on_each_atom's_sign": {"agree": 3, "disagree": 0, "too_close_to_tell": 3}, "on_each_pair's_order": {"agree": 14, "disagree": 0, "too_close_to_tell": 1}, "mean_difference": -0.0833, "mean_absolute_difference_as_percent_of_the_mean_size": 8.8, "mean_absolute_difference_in_changes_between_atoms_as_percent_of_their_mean_size": 9.3}}, "median minutes for one hole on 32 CPUs, with each functional starting from the last one's orbitals": {"PBEsol": 6.3, "r²SCAN": 5.5, "HSE06": 57.6}, "run_times": ["single points of the ground state in VASP, in PBEsol, then r²SCAN, then HSE06, 3 runs (270 atoms): 5,667 to 6,063 s each on 32 vCPUs (AMD EPYC).", "single points with a core hole in VASP, in PBEsol, then r²SCAN, then HSE06, 23 runs (270 atoms): 2,604 to 7,110 s each on 32 vCPUs (AMD EPYC, Intel Xeon).", "single points with a core hole and no empty bands in VASP, from PBEsol's ground state, in PBEsol (270 atoms): 428 s on 32 vCPUs (AMD EPYC)."]}